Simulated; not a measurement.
{"formula": "NbNiS2", "space_group": "P2_1/c", "property": "optical response and colour of a metal", "method": {"name": "r²SCAN+rVV10", "program": "dft", "known_error": "In our tests on 21 metals, its reflectance near 633 nm missed the measured one by 4 percentage points in the median, but by 19 to 28 in copper, TiN and AuAl₂, and in an earlier test by 38 in VN."}, "notes": ["The spectrum is that of independent particles, without local fields or spin–orbit coupling. The free electrons' damping isn't calculated, but taken as 0.1 eV. The transitions between bands are smeared by 0.1 eV, and their lifetimes, which would smooth peaks and dips, are left out.", "A reflectance is a flat surface's at normal incidence, and the colour is that of its mirror reflection in daylight. They and ε are means over polarisations. The film is free-standing and has that mean ε, and the sunlight is AM1.5G. The sphere is far smaller than the wavelength, and a value for a range is a mean over photon energy.", "Local fields would change ε most for light polarised perpendicular to its layers."], "caution": "Some of these results are doubtful; see the notes after them.", "structure": {"cell": {"a": 7.308, "b": 5.907, "c": 7.641, "beta": 122.61}, "sites": [["Ni", "4e", 0.1499, 0.1372, 0.0787], ["Nb", "4e", 0.0341, 0.5241, 0.2084], ["S", "4e", 0.2007, 0.7464, 0.5687], ["S", "4e", 0.3156, 0.2365, 0.416]], "relaxed_in": "r²SCAN+rVV10", "starting_structure": "a calculated one from the Alexandria database"}, "values": {"unscreened_plasma_energy_of_free_electrons_eV": null, "polarisation_of_plasmon_and_onset": "none, as they are those of the mean ε", "lowest_plasmon_eV": null, "interband_onset_eV": null, "reflectance_percent": {"450 nm": 40, "550 nm": 38, "633 nm": 40, "650 nm": 40}, "permittivity_at_633_nm": {"ε1": 6.1, "ε2": 11}, "interband_ε2": {"0.5 eV": 18, "0.75 eV": 17, "1 eV": 19, "1.25 eV": 16, "1.5 eV": 17, "2 eV": 11, "3 eV": 11, "5 eV": 6.1}, "colour_CIELAB": {"L*": 69, "a*": 0, "b*": -1, "C*": 1}, "sunlight_absorbed_by_an_opaque_piece_percent": 58, "daylight_through_a_10_nm_film_percent": 36, "width_of_hyperbolic_range_eV": 0.0, "absorption_of_a_small_sphere_in_water_um2_per_um3": {"400 to 700 nm": 12, "700 to 1350 nm": 4.5}, "mean_interband_ε2_from_800_to_2500_nm": 17}, "ground_state": {"method": "r²SCAN+rVV10", "program": "dft", "energy_above_hull_meV_per_atom": 167, "magnetic_order": "none"}, "notes_on_the_results": {"notes": ["In this method it is a semimetal, whose few free carriers depend on how the Fermi level is smeared. Their plasma energy comes out about 0.9 eV (1.4 along b, 0.6 at 8° from c and 0.3 nearly perpendicular to the bc plane), which is too rough to count as a value, and the plasmon gets none either.", "Up to 8 eV, the mean ε₂ of the transitions between bands has a local peak of 7.6 at 6.6 eV. It is already over 1 at 0.3 eV, the lowest energy that is looked at, so no onset is given.", "At 633 nm, by axis, ε is 1.4 + 15i along b, 6.3 + 11i at 17° from a and 11 + 7.4i at 50° from c. Depending on the polarisation, the reflectance runs from 30 to 47%, a contrast of 17 points.", "The absorption of a small sphere of it in water has no strong, clear peak between 0.5 and 5 eV, but rises to 47 μm² per μm³ by 5 eV. The sphere's plasmon needs ε₁ near −3.5 and a small ε₂.", "From 3.20 eV to 4.09 eV, ε₁ is negative for one polarisation and positive for another, and that is the widest of several such stretches. But to count as hyperbolic it has to be larger in size than ε₂ in both, and no such range is 0.05 eV wide. Within that stretch it comes nearest at 3.60 eV, where ε is −3.2 + 11i at 3° from c and 7.2 + 6.1i nearly perpendicular to the bc plane.", "The remaining notes are on the crystal's structure and ground state.", "The ground state's bands, in r²SCAN+rVV10, touch or overlap only slightly, and that functional can close a real gap."]}, "run_times": {"this_property": ["r²SCAN+rVV10 single point with independent-particle optics (16 atoms, 216 k-points, 208 bands, k·p interpolation between the k-points): 2.5 min on 16 vCPUs (Intel Xeon)."]}}